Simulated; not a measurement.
{"formula": "La8PdIn2", "space_group": "Immm", "property": "electric field gradients and quadrupole couplings", "method": {"name": "r²SCAN", "program": "our DFT code", "known_error": "In our tests on 74 crystals, 83 quadrupole couplings of various elements lay typically 10% from the measured ones, and within 25% four times in five, though small ones can be far off."}, "notes": ["The gradients are for atoms at rest. Vzz is the tensor's principal value of largest size. A coupling is the size of eQVzz/h, for the isotope's tabulated quadrupole moment Q (Stone, IAEA, INDC(NDS)-0833, 2021). A site's number counts its element's sites in the structure's order.", "Spin–orbit coupling is left out, which can move the gradients at and beside In. In our tests it moved some heavy elements' by next to nothing, and Bi's in Bi₂Se₃ by over half.", "The gradient at Pd is what is left of large parts that cancel. In our repeats of gradients over 0.3 × 10²¹ V/m² that passed our other checks, our DFT code's and VASP's sizes differed by over a quarter at 3 of 36 sites of Pd and 12 of 55 of Pt.", "At La1, La2, La3 and Pd, a coarser mesh of k-points may change the gradient by up to a quarter, or by 0.04 × 10²¹ V/m² where it is small."], "caution": "Some of these results are doubtful; see the notes after them.", "structure": {"cell": {"a": 5.655, "b": 7.284, "c": 17.119}, "sites": [["La", "4g", 0, 0.2497, 0], ["La", "4i", 0, 0, 0.204], ["La", "8l", 0, 0.236, 0.3698], ["Pd", "2b", 0, 0.5, 0.5], ["In", "4j", 0.5, 0, 0.316]], "relaxed_in": "r²SCAN", "starting_structure": "a calculated one from the Alexandria database"}, "values": {"sites": {"La1": {"Vzz_1e21_V_per_m2": -4.7, "asymmetry": 0.98, "isotope": "139La", "quadrupole_coupling_size_MHz": 23.4, "highest_NQR_line_MHz": 4.5}, "La2": {"Vzz_1e21_V_per_m2": 10.4, "asymmetry": 0.37, "isotope": "139La", "quadrupole_coupling_size_MHz": 51.7, "highest_NQR_line_MHz": 10.9}, "La3": {"Vzz_1e21_V_per_m2": 1.72, "asymmetry": 0.66, "isotope": "139La", "quadrupole_coupling_size_MHz": 8.54, "highest_NQR_line_MHz": 1.75}, "Pd": {"Vzz_1e21_V_per_m2": -9.79, "asymmetry": 0.48, "isotope": "105Pd", "quadrupole_coupling_size_MHz": 156, "highest_NQR_line_MHz": 45.0}, "In": {"Vzz_1e21_V_per_m2": -3.65, "asymmetry": 0.19, "Vzz_axis": "along a", "isotope": "115In", "quadrupole_coupling_size_MHz": 68.1, "highest_NQR_line_MHz": 11.3}}}, "ground_state": {"method": "r²SCAN", "program": "our DFT code", "energy_above_hull_meV_per_atom": 58, "magnetic_order": "none"}, "notes_on_the_results": {"notes": ["By Löwdin's projections, In's p orbital along the axis of Vzz holds 0.75 electrons, and the two across it 0.79 each on average. These counts move charge from anions to cations, so they compare only between sites with like neighbours, and to about 0.03 electron. In our tests an imbalance of under 0.2 electron followed the gradient poorly.", "Where the asymmetry is near 1, Vzz's sign and axis say little."]}, "run_times": {"this_property": ["Our DFT code, r²SCAN single point with electric field gradients (11 atoms, 540 k-points): 22 s on 16 vCPUs (AMD EPYC).", "Our DFT code, r²SCAN single point with electric field gradients (11 atoms, 240 k-points): 40 s on 4 vCPUs (AMD EPYC).", "Our DFT code, r²SCAN single point (11 atoms, 240 k-points): 59 s on 4 vCPUs (AMD EPYC).", "Together these used 12 vCPU-minutes."]}}